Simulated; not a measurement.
{"formula": "BaAg2Al2", "space_group": "I4/mmm", "property": "orbital make-up of the electronic states", "method": {"name": "r²SCAN, with Löwdin's projections of the states", "program": "our DFT code", "known_error": "In our tests on 61 crystals, our DFT code and VASP agreed within 0.05 eV on a centre and 1 point on a share nine times in ten, but another choice of orbitals often changes a share by 10 to 60% of itself, and typically moves a centre by 0.1 eV, or by 0.3 for an early metal's d and 0.7 for a metal's p."}, "notes": ["Our DFT code projects the states on free atoms' orbitals, made orthogonal by Löwdin's method, and our own script averages over energy, so counts and shares are approximate.", "A shell's centre is the mean energy of the middle 80% of its filled states, over all its element's atoms, and its marks are the means around their 10% and 90% points. Its count includes its share of the bonds, so a formally empty shell has one too.", "Energies are from the Fermi level, and states are counted down to −12 eV, or −17 for Ba 5p and Al 3p. A shell may have gaps between its marks, so its centre is a mean and needn't be a level. Weight in a distant band can pull a mark far out, and the centre too.", "Densities of states are of both spins, and are converged to about 5%, except beside narrow peaks and in dips. Those at the Fermi level are averaged over about 0.1 eV, so beside a steep edge they take in its tail.", "The rest of the states lies in shells that aren't named, such as most elements' outer s, or in no orbital, as between the atoms. Most metals' empty p shells aren't projected on, so their neighbours' counts and shares take in part of that weight.", "The empty d shell of Ba is projected on for the shares, and not for the counts.", "The d shell of Ba is wide enough to take in part of the neighbours' states, so its weight at the Fermi level can be too high.", "These states are calculated without spin–orbit coupling, which would split Ba 5p."], "structure": {"cell": {"a": 4.479, "c": 11.937}, "sites": [["Ba", "2a", 0, 0, 0], ["Ag", "4e", 0, 0, 0.3693], ["Al", "4d", 0, 0.5, 0.25]], "relaxed_in": "r²SCAN", "starting_structure": "a calculated one from the Open Quantum Materials Database"}, "values": {"filled_shells": {"Ba 5p": {"electrons_per_atom": 6.0, "centre_eV": -13.53, "lower_mark_eV": -13.7, "upper_mark_eV": -13.1}, "Ag 4d": {"electrons_per_atom": 9.8, "centre_eV": -5.34, "lower_mark_eV": -5.9, "upper_mark_eV": -4.6}, "Al 3p": {"electrons_per_atom": 2.5, "centre_eV": -2.58, "lower_mark_eV": -6.5, "upper_mark_eV": -0.3}}, "states_at_the_fermi_level_per_eV_per_atom": 0.53, "mean_states_per_eV_per_atom_in_ranges_from_the_fermi_level": {"−1.5 to 0 eV": 0.5, "−0.3 to 0 eV": 0.55, "0 to 0.3 eV": 0.52, "0 to 1.5 eV": 0.42}, "shares_at_the_fermi_level_percent": {"Al 3p": 51, "Ba 5d": 26, "Ag 4d": 5, "the rest": 19}, "states_at_the_fermi_level_per_eV_per_atom_of_its_element": {"Ba 5d": 0.68, "Ag 4d": 0.06, "Al 3p": 0.68}}, "ground_state": {"method": "r²SCAN", "program": "our DFT code", "energy_above_hull_meV_per_atom": 88, "magnetic_order": "none"}, "notes_on_the_results": {"notes": ["Within 1.5 eV of the Fermi level the density of states, per eV and atom and averaged over about 0.1 eV, is highest (0.61) at −0.85 eV. It stays above half of that from −1.63 to +1.48 eV, which reaches beyond those 1.5 eV. Within 1.5 eV of the Fermi level it is lowest (0.29) at the upper end of that range."]}, "run_times": {"this_property": ["Our DFT code, r²SCAN single point with density of states, 2 runs (5 atoms, 9×9×9 k-mesh, 16×16×16 k-mesh for the density of states): 10 to 11 s each on 16 vCPUs (AMD EPYC).", "Of these, the runs added for the analysis of the shells (methods run: r²SCAN) used 2.9 vCPU-minutes.", "Of these, the runs added for the analysis of the Fermi level (methods run: r²SCAN) used 2.7 vCPU-minutes.", "A calculation may also rest on runs that weren't added for it."]}}